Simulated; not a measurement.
{"formula": "RuRh4In5", "space_group": "P4/mmm", "property": "relaxed structure and formation energy", "method": {"name": "r²SCAN", "program": "dft", "known_error": "On alloys and other crystals with few anions or none in our tests, it missed measured formation enthalpies by 0.05 eV per atom and volumes by 1.5% on average. Its competing phases and elements may have used any of our builds. Put on one zero, their energies agreed within 0.13 meV per atom in nine of ten, but about one magnetic run in fifty ended in another state."}, "notes": ["A learned potential took the relaxation's first steps, and DFT finished it. No distortion of lower symmetry was looked for, except any that an order of spins or orbitals brings, so the crystal may be unstable against one.", "The hull is built from a list of measured and predicted phases of these elements, in the same method. Most of those were relaxed by a learned potential and then loosely by DFT, which in a few left the potential's cell as it was.", "In our tests the cohesive energies of 22 transition metals missed by 0.4 eV per atom on average, and a compound carries its elements' errors in proportion.", "The states at the Fermi level are averaged over about 0.1 eV.", "A label such as Rh1 counts that element's sites, in the structure's order.", "The formation energy is relative to hcp Ru, fcc Rh and tetragonal In.", "Our list of phases has no other structure of this formula, so none was compared."], "values": {"formation_energy_eV_per_atom": -0.429, "energy_above_hull_meV_per_atom": 28, "cohesive_energy_eV_per_atom": 4.43, "band_gap_eV": 0.0, "states_at_fermi_level_per_eV_per_atom": 0.32, "unenhanced_sommerfeld_coefficient_mJ_per_K2_per_mol_of_atoms": 0.75, "density_g_per_cm3": 10.99, "volume_Å3_per_atom": 16.43, "magnetic_order": "none", "dimensions_of_bonding": 3, "is_polar": false, "nearest_neighbours_Å": {"Rh–In": 2.75, "Ru–In": 2.76}, "neighbours": {"Ru": "8 In at 2.76 Å, 4 Ru at 3.21 Å and 2 Rh at 3.21 Å", "Rh1": "8 In (4 at 2.75 and 4 at 2.80 Å), 5 Rh (1 at 3.18 and 4 at 3.21 Å) and 1 Ru at 3.21 Å", "Rh2": "8 In (4 at 2.77 and 4 at 2.79 Å) and 6 Rh (2 at 3.18 and 4 at 3.21 Å)", "In1": "8 Rh at 2.77 Å and 6 In at 3.21 Å", "In2": "4 Ru at 2.76 Å, 4 Rh at 2.80 Å and 6 In (1 at 3.13 and 5 at 3.21 Å)", "In3": "8 Rh (4 at 2.75 and 4 at 2.79 Å) and 6 In at 3.21 Å"}, "lowest_mixture_of_other_formulas": [{"formula": "Rh5In6", "space_group": "P-3m1", "share_of_atoms": 0.88, "formation_energy_eV_per_atom": -0.512, "structure_is_from": "our own calculations"}, {"formula": "Ru", "share_of_atoms": 0.093}, {"formula": "RuIn3", "space_group": "P4_2/mnm", "share_of_atoms": 0.027, "formation_energy_eV_per_atom": -0.243, "structure_is_from": "the Materials Project"}], "energy_above_that_mixture_meV_per_atom": 28}, "structure": {"cell": {"a": 3.208, "c": 15.963}, "sites": [["Ru", "1a", 0, 0, 0], ["Rh", "2g", 0, 0, 0.2013], ["Rh", "2g", 0, 0, 0.4003], ["In", "1d", 0.5, 0.5, 0.5], ["In", "2h", 0.5, 0.5, 0.0981], ["In", "2h", 0.5, 0.5, 0.299]], "relaxed_in": "r²SCAN", "before_relaxation": {"source": "a calculated one from the Alexandria database", "space_group": "P4/mmm", "cell": {"a": 3.242, "c": 16.093}, "sites": [["Ru", "1a", 0, 0, 0], ["Rh", "2g", 0, 0, 0.2012], ["Rh", "2g", 0, 0, 0.4003], ["In", "1d", 0.5, 0.5, 0.5], ["In", "2h", 0.5, 0.5, 0.0979], ["In", "2h", 0.5, 0.5, 0.299]]}}, "notes_on_the_results": {"notes": ["No lower state came from starting with parallel spins."]}, "run_times": {"relaxation_and_ground_state": ["The learned potential PET-MAD, first guess at the structure, which DFT may not use (10 atoms): 14 s on 4 vCPUs (AMD EPYC).", "r²SCAN single point, 5 runs (10 atoms): from 10 s (256 k-points, light settings) to 18 s (512 k-points) on 4 vCPUs (AMD EPYC), summing to 76 s.", "r²SCAN relaxation (10 atoms, 256 k-points, 5 steps): 12 s on 16 vCPUs (AMD EPYC).", "r²SCAN single point with band energies (10 atoms, 288 k-points, bands at 145 k-points): 11 s on 16 vCPUs (AMD EPYC).", "Together these used 12 vCPU-minutes."]}}